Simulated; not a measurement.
{"formula": "Co3IrSb12", "space_group": "R-3", "property": "effective masses", "method": {"name": "r²SCAN without spin–orbit coupling or phonons, as the bare bands' conductivity masses, averaged over each edge's carriers at 300 K", "program": "The DFT code and BoltzTraP2 26.3.1", "known_error": "We have no test on the edges of a gap that may lie between d levels, whose masses depend strongly on the functional."}, "notes": ["A carrier's mass is the harmonic mean over directions.", "The distance to the next band is the least at one k-point, among the states within 0.1 eV of the edge.", "A density-of-states mass gives the effective density of states at 300 K, and can lie under the conductivity mass where a band isn't parabolic.", "The remaining notes are on the crystal's structure and ground state.", "r²SCAN puts the magnetic metals Cr, Fe and Co too low in energy beside many of their compounds, so one that has been made can seem unstable, most of all where that element is among its competing phases."], "caution": "Some of these results are doubtful; see the notes after them.", "values": {"electron_mass_mₑ": 0.2, "electron_masses_by_direction_mₑ": {"in the ab plane": 0.26, "along c": 0.13}, "electron_density_of_states_mass_mₑ": 0.18, "effective_density_of_conduction_states_at_300_K_per_cm3": 1.9e+18, "conduction_bottom_at": "Γ", "distance_to_the_next_conduction_band_eV": 0.16, "hole_mass_mₑ": 0.1, "hole_masses_by_direction_mₑ": {"in the ab plane": 0.11, "along c": 0.087}, "hole_density_of_states_mass_mₑ": 0.086, "effective_density_of_valence_states_at_300_K_per_cm3": 6.3e+17, "valence_top_at": "Γ", "distance_to_the_next_valence_band_eV": 0.76}, "structure": {"cell": {"a": 12.934, "c": 7.879}, "sites": [["Co", "9d", 0.5, 0, 0.5], ["Ir", "3b", 0, 0, 0.5], ["Sb", "18f", 0.0065, 0.1753, 0.3245], ["Sb", "18f", 0.0583, 0.783, 0.117]], "relaxed_in": "r²SCAN", "starting_structure": "a guess, made by putting other elements into another crystal's structure, and relaxing or resizing it with learned potentials"}, "ground_state": {"method": "r²SCAN", "program": "dft", "energy_above_hull_meV_per_atom": 6, "magnetic_order": "none"}, "notes_on_the_results": {"notes": ["The gap of these bands, 0.18 eV, is well under HSE06's with spin–orbit coupling, 0.52, but HSE06 can overstate the gaps of such compounds, so either may be the nearer.", "The remaining notes are on the crystal's structure and ground state.", "In r²SCAN, a gap as narrow as this crystal's is often half the real one, or less."]}, "run_times": {"this_property": ["r²SCAN single point with band energies, 6 runs (16 atoms, 4×4×4 k-mesh): from 32 s (bands at 32 k-points) to 60 s (bands at 106 k-points) on 16 vCPUs (Intel Xeon), summing to 4.7 min.", "BoltzTraP2, band interpolation and Boltzmann transport (16 atoms, 5 bands, 555 irreducible k-points): 15 s on 4 vCPUs (AMD EPYC).", "Together these used 75 vCPU-minutes."]}}